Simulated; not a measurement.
{"formula": "NiPt4", "space_group": "I4/m", "property": "band gap", "method": {"name": "HSE06, without phonons or spin–orbit coupling", "program": "dft", "known_error": "In our tests HSE06 closed several narrow gaps, of up to 0.3 eV, and an optical one of 0.75 eV. A zero can also be false where the real crystal has a lower symmetry."}, "notes": ["The remaining notes are on the crystal's structure and ground state.", "r²SCAN can give a metal moments that are too large, or that the real one lacks, and can choose the wrong order."], "values": {"band_gap_eV": 0.0}, "structure": {"cell": {"a": 6.119, "c": 3.883}, "sites": [["Ni", "2a", 0, 0, 0], ["Pt", "8h", 0.2023, 0.3963, 0]], "relaxed_in": "r²SCAN", "starting_structure": "a calculated one from the Alexandria database"}, "ground_state": {"method": "r²SCAN", "program": "dft", "energy_above_hull_meV_per_atom": 33, "band_gap_eV": 0.0, "band_gap_with_spin_orbit_eV": 0.0, "magnetic_order": "ferromagnetic"}, "notes_on_the_results": {"notes": ["Neither spin has a gap at the Fermi level in HSE06."]}, "run_times": {"this_property": ["HSE06 single point with band energies (5 atoms, 7×7×7 k-mesh, bands at 12 k-points, spin-polarised): 10 min on 16 vCPUs (AMD EPYC).", "HSE06 single point (5 atoms, 7×7×7 k-mesh, spin-polarised): 8.0 min on 16 vCPUs (AMD EPYC).", "Together these used 4.9 vCPU-hours."]}}